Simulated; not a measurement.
{"formula": "BaIn6", "space_group": "Cmcm", "property": "Bader charges", "method": {"name": "r²SCAN, with Bader's analysis of the density", "program": "our DFT code", "known_error": "In our tests on over 100 crystals, our DFT code's and VASP's mean charges of an element differed by 0.01 e in the median, and by about 0.3 e at most, in perchlorates, where our DFT code's match a calculation with all the electrons."}, "notes": ["Sites are numbered by element in the order of the structure's list, and are given only where an element's atoms differ by 0.05 e or more.", "A Bader charge is not an oxidation state: in a salt it's usually smaller, and in an alloy it also counts how the atoms share the space.", "Our own script averages the atoms' charges, and gives any maximum of the density on a bond between two like atoms of a non-metal or metalloid to those atoms.", "Electrons between the atoms, as in an electride, count as an atom's unless the density has a maximum there."], "structure": {"cell": {"a": 9.685, "b": 9.634, "c": 9.027}, "sites": [["Ba", "4c", 0, 0.1529, 0.25], ["In", "8f", 0, 0.3708, 0.5913], ["In", "16h", 0.2156, 0.1259, 0.5896]], "relaxed_in": "r²SCAN", "starting_structure": "a calculated one from the Open Quantum Materials Database"}, "values": {"mean_charges_e": {"Ba": 1.23, "In": -0.21}, "charges_of_unlike_sites_e": {"In1": -0.12, "In2": -0.25}, "mean_basin_volumes_Å3": {"Ba": 29.4, "In": 30.2}}, "ground_state": {"method": "r²SCAN", "program": "our DFT code", "energy_above_hull_meV_per_atom": 38, "magnetic_order": "none"}, "notes_on_the_results": {"notes": ["The remaining notes are on the crystal's structure and ground state.", "The crystal's relaxation began in space group C2/c with 14 atoms in the primitive cell, and ended within 0.03 Å of the higher symmetry of space group Cmcm."]}, "run_times": {"this_property": ["Our DFT code, r²SCAN single point with Bader charges (14 atoms, 200 k-points): 23 s on 16 vCPUs (Intel Xeon)."]}}